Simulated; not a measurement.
{"formula": "Sr3CaV4O12", "space_group": "P2/m", "property": "magnetic ordering temperature, exchange couplings and magnons", "method": {"name": "r²SCAN linear response, with a classical Monte Carlo", "program": "The DFT code and UppASD 6.0.2", "known_error": "On insulators it came within a fifth of the measured ordering temperature for 10 of 16 in our first test, but within a quarter for only 3 of 11 in a second, where it gave 0.5 to 5 times the measured one."}, "notes": ["These values belong to the calculated collinear order, which may well not be the real one, and another order would have others.", "The spins are turned slightly, with all the electrons free to relax, and the energy is mapped on E = −Σ J e·e over pairs of unit vectors, so a positive J favours parallel spins.", "The response is on a k-mesh of 216 points, with 412 empty bands and a smearing of 0.1 eV.", "The response leaves out the U with which the crystal was relaxed.", "The Curie–Weiss temperature is much rougher than an ordering temperature, and can have the wrong sign where couplings compete.", "An element's sites are numbered as they come in the structure.", "The remaining notes are on the crystal's structure and ground state.", "r²SCAN+U can choose the wrong magnetic order, or give one to a crystal that really has none.", "A U can give moments to a compound with one d electron that really has none, as it does the metal SrVO₃, and VO₂, whose ions really pair."], "caution": "Some of these results are doubtful; see the notes after them.", "values": {"neel_temperature_K": null}, "structure": {"cell": {"a": 5.358, "b": 3.936, "c": 10.757, "beta": 90.27}, "sites": [["Sr", "1a", 0, 0, 0], ["Sr", "2m", 0.4981, 0, 0.7497], ["Ca", "1c", 0, 0, 0.5], ["V", "1e", 0.5, 0.5, 0], ["V", "1h", 0.5, 0.5, 0.5], ["V", "2n", -0.0022, 0.5, 0.7462], ["O", "1d", 0.5, 0, 0], ["O", "1g", 0.5, 0, 0.5], ["O", "2m", -0.0006, 0, 0.7431], ["O", "2n", 0.2544, 0.5, 0.8605], ["O", "2n", 0.2718, 0.5, 0.359], ["O", "2n", 0.2254, 0.5, 0.6041], ["O", "2n", 0.2437, 0.5, 0.1125]], "relaxed_in": "r²SCAN+U (U = 1 eV on V)", "starting_structure": "a calculated one from the Materials Project"}, "ground_state": {"method": "r²SCAN+U", "program": "dft", "energy_above_hull_meV_per_atom": 32, "magnetic_order": "antiferromagnetic"}, "notes_on_the_results": {"notes": ["Since this calculation closes the gap, none of the figures below is given as a value.", "In this calculation it is a metal, although the ground state has a gap, so what follows are a metal's couplings and may be far from the insulator's. Its spins are V1 0.89, V2 0.91 and V3 0.91 μB, with what they induce around them.", "The chief couplings in meV, each with the first atom's number of such neighbours and how their spins lie: V2–V3 +12.5 (2 at 3.75 Å, parallel), +7.8 (2 at 3.78 Å, parallel); V1–V3 +6.3 (4 at 3.82 Å, parallel); V1–V1 −9.4 (2 at 3.94 Å, opposed); V2–V2 +11.8 (2 at 3.94 Å, opposed); V3–V3 −5.3 (2 at 3.94 Å, opposed). They are chosen by strength, number and nearness, and the strongest left out is V3–V3 +10.9 (1 at 7.57 Å, parallel).", "All of one atom's couplings add up to: V1 +63.3, V2 +21.0, V3 +59.0 meV. In such a sum each counts as positive where it favours this order. The model fades them out between 7 and 14 Å, and each sum is of the faded ones, though the chief couplings are given whole. Couplings that aren't listed change these sums markedly. In the model, parallel spins lie 2.3 meV per spin below this order, with the structure held.", "Cooled in UppASD, the model ends in a spiral or canted state, 6.8 meV per spin below this order. That gain is 21.2% of the cooled state's energy. In that state the V2–V2 pairs at 7.87 Å that are parallel in this order have a mean cosine of −0.94, and the V1–V2 pairs at 8.54 Å that are opposed in this order have a mean cosine of +0.02.", "In a classical Monte Carlo (UppASD) the cooled state orders at 178 K, against 258 K in mean field. That state isn't the collinear order that was calculated. Couplings from small turns may not hold so far from the calculated order, so they suggest only that turning some spins would lower it. Moments this small change their size as they turn, which the model leaves out, so the temperatures may be wrong by a factor of two or more. The Curie–Weiss temperature is +214 K."]}, "run_times": {"this_property": ["r²SCAN single point (40 atoms, 36 k-points, spin-polarised, light settings): 35 s on 16 vCPUs (AMD EPYC).", "r²SCAN single point with exchange couplings (40 atoms, 216 k-points, spin-polarised): 2.3 h on 32 vCPUs (AMD EPYC).", "UppASD, classical Heisenberg Monte Carlo temperature scan with the model's ground state (8 spins and 780 couplings per cell, supercells of some thousands of spins): 58 s on 16 vCPUs (Intel Xeon).", "Together these used 74 vCPU-hours."]}}